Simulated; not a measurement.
{"title": "Diffusion of Rh through ZrN, by N vacancies", "series": ["Guests in ZrN, on the N site", "Rh in conducting nitrides, on a non-metal's site"], "method": "Plane-wave PAW DFT in our DFT code, in a neutral periodic cell of the ideal crystal, of fixed size, at 0 K, with no zero-point energy or spin–orbit coupling. The learned potential PET-OMat-S 1.0 proposed starting structures, and gives none of the values. r²SCAN relaxed them with quicker settings: a 2×2×2 k-mesh, a smearing of 0.2 eV, coarser grids, larger cores for a host's late metals, and plane waves that fade out around 390 eV. r²SCAN's energies are single points at those structures, on a 6×6×6 mesh (interpolated from a coarser one) with that cutoff at 510 eV and a search for lower electronic and magnetic states, and are extrapolated from a smearing of 0.1 eV to none. PBEsol, RPBE and optB86b-vdW gave single points on the coarse mesh, with spin only where r²SCAN has moments and with those structures stretched to each one's own lattice, and take r²SCAN's correction for the mesh.", "search": "The potential found 4 forms and tried 28 paths between them. r²SCAN then made 5 relaxations, screened the saddles that could matter by single points, and made 4 climbing-image elastic bands, from bent starts. No saddle's vibrations were calculated. The search allows one vacancy, within 5.9 Å of the guest, and at most one host atom on a wrong site, so it leaves out clusters of vacancies. This is diffusion through the perfect lattice, while in a real film grain boundaries are often much faster.", "definitions": "The migration barrier is the highest saddle of the lowest path found on which the guest can travel without end, over the defect's lowest form. The pair has to travel as a whole, so the vacancy must also get round the guest, or leave it and come back. A binding energy is positive where the two attract. The activation energies are the highest saddle over the lone guest on its site, with and without the cost of making the vacancy, and hold at low temperature while few guests are paired. But where a vacancy costs less than the binding energy, most guests on these sites are paired in equilibrium, so the one with equilibrium vacancies counts from the pair, and equals the migration barrier. Clusters aren't allowed for. A guest that prefers another sort of site has to pay that difference too. A removed host atom goes to a reservoir at either of two limits. Each is where the host meets that pure element (hexagonal close-packed Zr; N₂ gas) or, if that comes first, where the other element's vacancies cost nothing. Each method has its own limits, which are named as in r²SCAN. These are outer bounds, which ignore antisites, the host's other compounds and any that the guest would form. A relaxation volume is by how much the defect would swell a free crystal, and directions are on the conventional cell's three axes.", "known_errors": "Against measurements, the main method's activation energies with equilibrium vacancies, taken at a pure element's chemical potential or midway between the two and not at these records' narrower limits, were 51% off on average (2.25 eV, and at worst 101% too high, for Mo in MoSi₂) for 10 cases in TiC, ZrC, NbC, NiAl, MoSi₂, TiSi₂, CoSi₂ and TiN, and 9 were too high. That misses our mark for the values. The other functionals erred alike. The cell's size and the search's limits explain a part. The rest, which wasn't tested, is probably that real samples are off stoichiometry, and diffuse by clusters of defects or along boundaries. So diffusion in a real film may be many decades faster. The barrier wasn't checked apart from the other terms. In tests, a final mesh 1.6 times as dense moved 9 barriers by 0.01 eV on average (0.4% of their size, and 0.03 eV at most), and 21 vacancies' formation energies by 0.03 eV on average (1.4% of their size, and 0.13 eV at most). Cells of twice the size moved 14 barriers by 0.09 eV on average (3.0% of their size, and 0.39 eV at most), and 12 vacancies' formation energies by 0.07 eV on average (2.3% of their size, and 0.29 eV at most). VASP in our DFT code's place moved 7 barriers by 0.01 eV on average (0.3% of their size, and 0.02 eV at most), and 4 vacancies' formation energies by 0.01 eV on average (0.3% of their size, and 0.02 eV at most). The search can miss a lower path or form. Of 53 routes that a test searched again, twice as hard and with other potentials, 4 ended with a saddle or a resting form over 0.1 eV lower, and 2 with one that much higher, by up to 23% of the barrier. Binding energies are less sure in proportion. The denser mesh moved 7 of them by 0.03 eV on average (9% of their size, and 0.06 eV at most), and the larger cells moved 10 by 0.04 eV (10%, and 0.14 eV at most).", "host": {"name": "ZrN", "structure": "rock salt", "space_group": "Fm-3m (225)", "r²SCAN lattice constants, Å": [4.586, 4.586, 4.586], "r²SCAN bulk modulus, GPa": 262, "supercell": "128 sites, at least 12.97 Å from their images", "formation energy, eV per atom": {"r²SCAN": -1.94, "PBEsol": -1.94, "RPBE": -1.54, "optB86b-vdW": -1.95}, "r²SCAN mean Bader charges, e": {"Zr": 1.98, "N": -1.98}, "r²SCAN chemical potentials, in eV from the pure elements'": {"Zr-rich (where N vacancies cost nothing)": {"Zr": -0.4, "N": -3.48}, "N-rich (where Zr vacancies cost nothing)": {"Zr": -2.62, "N": -1.26}}}, "values": {"migration barrier, eV": {"r²SCAN": 3.31, "PBEsol": 3.31, "RPBE": 3.04, "optB86b-vdW": 3.33}, "vacancy's formation energy, eV": {"against pure N": {"r²SCAN": 3.48, "PBEsol": 3.4, "RPBE": 2.63, "optB86b-vdW": 3.5}, "Zr-rich (where N vacancies cost nothing)": {"r²SCAN": 0.0, "PBEsol": 0.0, "RPBE": 0.0, "optB86b-vdW": 0.0}, "N-rich (where Zr vacancies cost nothing)": {"r²SCAN": 2.22, "PBEsol": 2.97, "RPBE": 1.97, "optB86b-vdW": 2.82}}, "activation energy with equilibrium vacancies, eV": {"Zr-rich (where N vacancies cost nothing)": {"r²SCAN": 3.31, "PBEsol": 3.31, "RPBE": 3.04, "optB86b-vdW": 3.33}, "N-rich (where Zr vacancies cost nothing)": {"r²SCAN": 5.51, "PBEsol": 6.25, "RPBE": 4.99, "optB86b-vdW": 6.12}}, "binding energy of the lowest pair, eV": {"r²SCAN": 0.02, "PBEsol": 0.03, "RPBE": 0.02, "optB86b-vdW": 0.02}, "activation energy at a fixed concentration of vacancies, eV": {"r²SCAN": 3.3, "PBEsol": 3.28, "RPBE": 3.02, "optB86b-vdW": 3.3}, "r²SCAN binding energy of a pair 5.62 Å apart, eV": 0.02, "the path's highest hop that moves the guest": {"in which": "the guest moves 3.05 Å", "its top over the lowest pair, eV": {"r²SCAN": 2.25, "PBEsol": 2.25, "RPBE": 2.1, "optB86b-vdW": 2.28}}, "directions": "That barrier is for travel in all three dimensions.", "agreement": "r²SCAN, PBEsol, RPBE and optB86b-vdW put the migration barrier from 3.04 to 3.33 eV, a spread of 9% of r²SCAN's value."}, "rates": {"about": "Each is log₁₀ of a rate in s⁻¹, as ν exp(−E/kT) with that functional's energy. ν is 10 THz, the frequency in a sine-shaped well of the limiting hop's r²SCAN height, length and mass. That leaves out the entropy and the number of equivalent hops, which can add two or more decades, and an error of 0.1 eV is 0.75 decades at 400 °C.", "one pair's passages over the highest saddle": {"100 °C": {"r²SCAN": -31.8, "PBEsol": -31.7, "RPBE": -28.1, "optB86b-vdW": -31.9}, "400 °C": {"r²SCAN": -11.8, "PBEsol": -11.8, "RPBE": -9.8, "optB86b-vdW": -11.9}, "800 °C": {"r²SCAN": -2.6, "PBEsol": -2.5, "RPBE": -1.3, "optB86b-vdW": -2.6}}}, "the lowest form, in r²SCAN": {"form": "The guest is on a site of N, 0.0 Å from its centre. Empty site: N (5.6 Å from the guest).", "guest's nearest atoms' distances, Å": {"Zr": [2.46, 2.46, 2.47, 2.47, 2.47, 2.48]}, "guest's Bader charge, e": -1.81, "guest's Bader volume, Å³": 20.1, "guest's moment, μB": 0.0, "relaxation volume, Å³": 15.1, "atoms around the guest (x y z from it, Å)": "Zr -2.46 0.00 0.00; Zr 0.00 -2.46 0.00; Zr 0.01 0.01 -2.47; Zr 0.01 2.47 0.01; Zr 2.47 0.01 0.01; Zr 0.02 0.02 2.48; N -2.32 -2.32 0.00; N 2.33 0.00 2.31; N 0.00 2.33 2.31; N -2.32 0.00 -2.32; N 0.00 -2.32 -2.32; N -2.32 0.01 2.32; N 0.01 -2.32 2.32; N 2.33 0.00 -2.32; N 0.00 2.33 -2.32; N -2.32 2.33 0.00; N 2.33 -2.32 0.00; N 2.33 2.33 -0.01"}, "the highest saddle, in r²SCAN": {"on a hop in which": "an atom of N moves 3.32 Å", "that atom's nearest atoms' distances, Å": {"Zr": [2.01, 2.05, 2.1], "Rh": [2.11], "N": [2.58]}, "guest's nearest atoms' distances, Å": {"N": [2.11], "Zr": [2.44, 2.45, 2.47, 2.48, 2.53, 2.54]}, "guest's Bader charge, e": -1.51, "guest's Bader volume, Å³": 18.9, "guest's moment, μB": 0.0, "relaxation volume, Å³": 21.6, "atoms around the guest (x y z from it, Å)": "N 0.73 1.46 1.33; Zr -2.44 -0.06 -0.02; Zr 0.01 -0.05 -2.45; Zr 2.46 -0.04 0.06; Zr 0.00 -2.48 -0.01; Zr 0.03 -0.12 2.53; Zr -0.07 2.53 -0.17; N -2.29 -0.04 2.31; N -2.32 2.30 -0.03; N 2.33 -0.05 -2.33; N -2.32 -0.04 -2.35; N 2.34 -2.35 0.00; N -0.02 2.30 -2.39; N -2.32 -2.38 0.00; N 0.01 -2.37 -2.34; N 0.01 -2.38 2.33; N 2.43 -0.15 2.40"}, "path": {"about": "Energies here are r²SCAN's with the quicker settings, over form A, which is the lowest with the final ones. These hops can be repeated without end, and each round advances the guest by 1.62 Å along [1 1 0] on average.", "forms": {"A": {"energy, eV": 0.0, "form": "The guest is on a site of N, 0.0 Å from its centre. Empty site: N (5.6 Å from the guest)."}, "B": {"energy, eV": 0.03, "form": "The guest is on a site of N, 0.1 Å from its centre. Empty site: N (3.1 Å from the guest)."}}, "hops": [{"from": "B", "to": "B", "in which": "an atom of N moves 3.32 Å", "top, eV": 3.28}, {"from": "B", "to": "B", "in which": "the guest moves 3.05 Å", "top, eV": 2.23}]}, "run_times": ["r²SCAN relaxation of the perfect supercell, in our DFT code (128 atoms): 57 s on 16 vCPUs (AMD EPYC).", "r²SCAN single points at the full cutoff, on the fine mesh with a search for lower electronic states, and on the coarse mesh, in our DFT code, 2 runs (127 to 128 atoms): 750 to 1,172 s each on 16 vCPUs (AMD EPYC, Intel Xeon).", "single points in PBEsol, RPBE, optB86b-vdW, in our DFT code, 2 runs (127 to 128 atoms): 121 to 138 s each on 8 vCPUs (AMD EPYC).", "relaxations of a reference crystal or molecule in each functional, in our DFT code, 8 runs (1 to 2 atoms): 6 to 15 s each on 8 vCPUs (AMD EPYC).", "a search for forms and paths with the learned potential PET-OMat-S 1.0, which only proposes structures (127 atoms): 510 s on 8 vCPUs (AMD EPYC).", "a stretch of the search for the lowest path, which is many r²SCAN relaxations and elastic bands, in our DFT code (127 atoms): 79 s on one H100.", "r²SCAN single points at the full cutoff, on the fine mesh with a search for lower electronic states, and on the coarse mesh, in our DFT code, 5 runs (127 to 128 atoms): 35 to 42 s each on one H100.", "single points in PBEsol, RPBE, optB86b-vdW, in our DFT code, 2 runs (127 to 128 atoms): 15 to 24 s each on one H100.", "a search for single sites' forms with the learned potential PET-OMat-S 1.0, which only proposes structures, 2 runs (127 to 128 atoms): 97 to 353 s each on 4 vCPUs (AMD EPYC).", "r²SCAN relaxations of one site, in our DFT code, 2 runs (127 to 128 atoms): 57 to 239 s each on 8 vCPUs (AMD EPYC, AMD EPYC 9755)."]}